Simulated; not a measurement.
{"formula": "Cu2ZnGeSe4", "space_group": "I-42m", "property": "electronic permittivity and Born charges", "method": {"name": "HSE06 perturbation theory, with the ions held, on the structure from r²SCAN", "program": "dft", "known_error": "In our tests of HSE06 on 19 crystals without moments, the electronic permittivity was typically 2% from the measured one, and at worst 35% too low."}, "notes": ["The structure's stability wasn't tested in HSE06.", "The remaining notes are on the crystal's structure and ground state.", "r²SCAN puts Cu's and Ag's filled d levels too high, so such a compound's gap is typically 0.6 to 1.1 eV too narrow, and can close."], "caution": "Some of these results are doubtful; see the notes after them.", "structure": {"cell": {"a": 5.578, "c": 11.192}, "sites": [["Cu", "4d", 0, 0.5, 0.25], ["Zn", "2a", 0, 0, 0], ["Ge", "2b", 0, 0, 0.5], ["Se", "8i", 0.245, 0.245, 0.3709]], "relaxed_in": "r²SCAN", "starting_structure": "a calculated one from the Materials Project"}, "values": {"electronic_permittivity": null, "refractive_index": null, "principal_refractive_indices": null, "birefringence": null, "reflectance_below_the_gap": null, "electronic_polarisability_Å3_per_formula_unit": null, "electronic_permittivity_tensor": null, "born_charges_e": null}, "ground_state": {"method": "r²SCAN", "program": "dft", "energy_above_hull_meV_per_atom": 8, "magnetic_order": "none"}, "notes_on_the_results": {"notes": ["The numbers that follow are only as calculated, and are too unsure to count as results. The response to a field didn't converge with the k-points of our usual mesh, and no finer one was run.", "Electronic permittivity ε∞, with the ions held: 7.84 in the plane of a and b and 8.56 along c, with a mean of 8.08. Well below the gap and above the vibrations, the mean gives a refractive index of 2.843, and the birefringence is 0.126, with the higher index for a field along c.", "Born charges in e, as means over directions: Cu +0.88, Zn +2.21 (principal values +1.67, +2.49 and +2.49), Ge +2.64, Se −1.66 (principal values −2.37, −1.50 and −1.10).", "Where the gap without exact exchange is narrow or closed, as it is here, HSE06's electronic permittivity can be far off."]}, "run_times": {"this_property": ["HSE06 single point (8 atoms, 75 k-points): 57 s on 16 vCPUs (Intel Xeon).", "HSE06 DFPT permittivity and Born charges with their ground state (8 atoms, 75 k-points): 9.7 min on 16 vCPUs (AMD EPYC).", "Together these used 2.8 vCPU-hours."]}}